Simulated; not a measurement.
{"material": "amorphous Y₀.₈Si₀.₂O₁.₆ on monolayer WSe₂", "family": "amorphous insulators on monolayer channels", "design": {"channel": "WSe2", "host": "Y", "guest": "Si", "share": 0.2, "nitrogen": 0}, "what": "one periodic stack of amorphous Y₀.₈Si₀.₂O₁.₆ and monolayer WSe₂, with two interfaces", "formula": "W12Y36H8O76Se24Si9", "method": "A stack is periodic, with one perfect trigonal prismatic sheet of 12 formula units between the two faces of a film of the insulator. The film was melted and quenched alone by the learned potential PET-MAD, with every mass set to 25 u, and four hydrogens on each face, which extra anions balance (two H₂O in an oxide). Restraints kept it within 21 Å, the anions apart, and each hydrogen on an anion near its face. That potential, with D3's dispersion, laid the sheet on the film and set the stack's height. Then r²SCAN+rVV10 relaxed its atoms for up to about eight steps at Γ, and r²SCAN at one other k-point lined up the sheet and the film's middle by the potentials at their atoms. The insulator's edges are medians over 6 cells of the glass alone, which PET-MAD quenched and r²SCAN relaxed. They are from PBE0 with 1/ε∞ of exact exchange, in one snapshot of PET-MAD's zero-point and 300 K vibrations. The sheet is cut from the 2H crystal, as r²SCAN+rVV10 relaxes that. Its edges are the free sheet's in HSE06, each moved as spin–orbit coupling moves r²SCAN's. The code is our DFT code, but for the crystal, the spin–orbit shifts and the glass's ε∞, which are VASP's.", "check_against_measurements": {"summary": "This method failed its check, against 20 barriers for holes by photoemission on MoS₂ and WS₂ of one or more layers. A change of insulator was 1.31 eV off (root mean square), where 0.5 was allowed and predicting no change gives 1.28. The values were 1.0 eV off, and the worst, one each of TiO₂ and ZnO, 2.5 eV. Three changes of channel on silica were 0.95 eV off, against 0.57. Six conduction edges by internal photoemission were from 0.4 eV too low to 1.4 eV too high. These figures are from before hydrogen was tethered to the anions in the melt. The channel's gap, which the barrier for electrons subtracts, is unchecked, as are the density, the permittivity and the bonds.", "properties": {}}, "caveats": ["The barriers rest on the dipoles of the film's faces, which the potential and the assumed amount of hydrogen set, and the standard errors leave that out. The potential feels no long-range field, and nothing keeps a film unpolarised. So a stack's barriers are for the film's middle, between faces whose own can differ by 2 eV. An insulator that is grown on a sheet may meet it quite differently, and its screening of the sheet's gap isn't included.", "A stack has a gap if r²SCAN gives it over 0.3 eV at its one k-point. The others are averaged in, and the mean is unsound if they are the majority.", "By our own rule, a cell is partly crystallised if its cations' strongest Bragg peak is over half a perfect crystal's. Glassy ones have 0.15 to 0.4 of it, and some lie between.", "The hybrid's gaps of these glasses can miss those of real films by about 2 eV either way. Silica's is 9.9 eV against a measured 8.9 (Afanas'ev and Stesmans, 2000).", "The quick quench leaves defects in some films, such as molecules of water, or silicon with under four anions."], "this_stack": {"electron_barrier_ev": 2.521, "hole_barrier_ev": 1.987, "r2scan_gap_at_one_k_point_ev": 1.908}, "mean_of_all_stacks": {"electron_barrier_ev": 2.664, "hole_barrier_ev": 1.844, "percent_with_a_gap": 100.0}, "partly_crystallised": false, "strongest_bragg_peak_of_the_cations": 0.214, "closest_pair_across_without_hydrogen": {"atoms": "Se–O", "angstrom": 3.0}, "hydrogens_on_no_anion": 0, "oxygens_with_two_or_more_hydrogens": 0, "silicons_with_under_four_anions": 0, "quench_ps": 14.7, "structure_from_learned_potential": {"lattice_angstrom": [[11.424, 0.0, 0.0], [-5.712, 9.894, 0.0], [0.0, 0.0, 25.564]], "sites_fractional": [["W", 0.165, 0.6527, 0.0625], ["Se", 0.8307, 0.3184, 0.9974], ["Se", 0.8313, 0.3191, 0.1274], ["W", 0.3304, 0.9853, 0.0626], ["Se", 0.9986, 0.6526, 0.9971], ["Se", 0.9971, 0.6515, 0.1267], ["W", 0.1655, 0.1544, 0.0616], ["Se", 0.832, 0.8199, 0.9968], ["Se", 0.8319, 0.8187, 0.1265], ["W", 0.3325, 0.4897, 0.0619], ["Se", 0.998, 0.1531, 0.9971], ["Se", 0.998, 0.153, 0.1268], ["W", 0.4976, 0.8196, 0.0623], ["Se", 0.165, 0.4866, 0.997], ["Se", 0.1647, 0.4862, 0.1277], ["W", 0.5005, 0.3204, 0.063], ["Se", 0.1655, 0.9874, 0.9969], ["Se", 0.1638, 0.9882, 0.1266], ["W", 0.665, 0.6532, 0.062], ["Se", 0.335, 0.3217, 0.9981], ["Se", 0.3324, 0.3233, 0.1256], ["W", 0.8308, 0.9855, 0.0621], ["Se", 0.4991, 0.6545, 0.9967], ["Se", 0.4992, 0.6544, 0.1274], ["W", 0.6646, 0.152, 0.0626], ["Se", 0.3308, 0.8197, 0.9973], ["Se", 0.3306, 0.8192, 0.1282], ["W", 0.8311, 0.4854, 0.0622], ["Se", 0.4977, 0.1523, 0.9978], ["Se", 0.4972, 0.1507, 0.1277], ["W", 0.9983, 0.8194, 0.0618], ["Se", 0.6649, 0.4858, 0.9972], ["Se", 0.6662, 0.4877, 0.1276], ["W", 0.9983, 0.3205, 0.0623], ["Se", 0.6644, 0.9859, 0.9971], ["Se", 0.6649, 0.9851, 0.1272], ["O", 0.2102, 0.1465, 0.3576], ["Si", 0.0695, 0.714, 0.7164], ["O", 0.5207, 0.9929, 0.7723], ["O", 0.9891, 0.7331, 0.5382], ["O", 0.0365, 0.5223, 0.4593], ["O", 0.9565, 0.4028, 0.7026], ["O", 0.8414, 0.87, 0.5281], ["O", 0.9526, 0.373, 0.8613], ["O", 0.5317, 0.5938, 0.2614], ["O", 0.0823, 0.3453, 0.6018], ["Y", 0.8693, 0.3403, 0.4291], ["Y", 0.1318, 0.2826, 0.4825], ["Si", 0.1699, 0.2885, 0.7317], ["O", 0.7476, 0.3668, 0.489], ["Y", 0.1752, 0.8308, 0.5857], ["O", 0.4517, 0.1642, 0.4577], ["O", 0.6097, 0.7308, 0.3584], ["O", 0.3272, 0.3658, 0.4286], ["O", 0.0087, 0.0746, 0.457], ["Si", 0.2695, 0.6157, 0.55], ["O", 0.4514, 0.8386, 0.2698], ["O", 0.102, 0.6783, 0.3396], ["O", 0.5969, 0.3104, 0.6227], ["Y", 0.928, 0.6991, 0.3656], ["Y", 0.3531, 0.1616, 0.5536], ["O", 0.3024, 0.4004, 0.3237], ["O", 0.2339, 0.4075, 0.688], ["Y", 0.6119, 0.9639, 0.3786], ["Si", 0.6781, 0.7425, 0.417], ["O", 0.8546, 0.3511, 0.5956], ["Y", 0.1356, 0.5232, 0.6564], ["O", 0.2694, 0.4888, 0.5191], ["O", 0.8655, 0.0511, 0.8689], ["Y", 0.4827, 0.3255, 0.6999], ["O", 0.4042, 0.9149, 0.4087], ["Y", 0.3999, 0.6267, 0.3131], ["O", 0.7574, 0.8389, 0.6499], ["O", 0.9411, 0.609, 0.7516], ["O", 0.3371, 0.6141, 0.605], ["O", 0.0443, 0.1478, 0.7053], ["O", 0.9579, 0.889, 0.3218], ["O", 0.7764, 0.1447, 0.7611], ["Y", 0.9153, 0.5195, 0.534], ["O", 0.9877, 0.1586, 0.2814], ["Y", 0.7412, 0.7573, 0.2835], ["O", 0.3098, 0.9876, 0.2904], ["O", 0.8268, 0.9313, 0.2287], ["Y", 0.535, 0.0731, 0.2571], ["O", 0.6052, 0.5933, 0.443], ["Y", 0.207, 0.7561, 0.2704], ["O", 0.2123, 0.2552, 0.8981], ["O", 0.6185, 0.2482, 0.7265], ["Si", 0.9318, 0.2674, 0.5794], ["O", 0.0906, 0.8226, 0.4197], ["O", 0.2823, 0.2415, 0.7433], ["O", 0.3221, 0.2099, 0.6375], ["O", 0.0203, 0.6644, 0.6549], ["Y", 0.7943, 0.0186, 0.5021], ["Y", 0.4158, 0.5987, 0.4566], ["O", 0.2293, 0.9612, 0.5149], ["O", 0.5185, 0.3882, 0.5372], ["O", 0.8393, 0.8164, 0.4139], ["Si", 0.2461, 0.3004, 0.3746], ["O", 0.6168, 0.8257, 0.4488], ["O", 0.0951, 0.2859, 0.3844], ["Y", 0.3875, 0.0934, 0.3755], ["Y", 0.8089, 0.4607, 0.6809], ["O", 0.4528, 0.6748, 0.7356], ["Y", 0.0702, 0.3735, 0.3065], ["O", 0.199, 0.6263, 0.8284], ["Y", 0.1321, 0.0188, 0.2748], ["O", 0.7403, 0.115, 0.2416], ["Y", 0.3732, 0.7701, 0.7767], ["O", 0.7527, 0.8818, 0.7532], ["O", 0.5094, 0.3178, 0.3497], ["O", 0.9373, 0.2577, 0.5144], ["O", 0.2126, 0.5663, 0.2692], ["O", 0.5965, 0.2979, 0.244], ["O", 0.0761, 0.9328, 0.6165], ["O", 0.8954, 0.3538, 0.3398], ["O", 0.2128, 0.2264, 0.5428], ["O", 0.5156, 0.4885, 0.6296], ["Si", 0.8291, 0.0511, 0.2633], ["Y", 0.4305, 0.9689, 0.4942], ["Y", 0.1619, 0.0499, 0.6856], ["O", 0.0781, 0.8242, 0.2322], ["Y", 0.1926, 0.7051, 0.4192], ["Y", 0.6312, 0.132, 0.6006], ["Y", 0.2965, 0.3874, 0.6045], ["O", 0.7808, 0.5914, 0.2975], ["O", 0.3203, 0.6203, 0.3908], ["O", 0.1304, 0.6081, 0.5694], ["Y", 0.8635, 0.7831, 0.596], ["O", 0.627, 0.0458, 0.5238], ["Y", 0.7041, 0.9677, 0.8164], ["O", 0.1823, 0.6641, 0.7261], ["Y", 0.8223, 0.033, 0.6887], ["Si", 0.6004, 0.4406, 0.5924], ["O", 0.7818, 0.4795, 0.3972], ["Y", 0.6319, 0.6922, 0.7089], ["Y", 0.0203, 0.473, 0.7824], ["O", 0.1427, 0.8735, 0.7241], ["O", 0.8346, 0.1128, 0.5986], ["O", 0.6361, 0.0546, 0.6773], ["O", 0.278, 0.2183, 0.2384], ["Y", 0.0377, 0.2324, 0.8607], ["Y", 0.5915, 0.3874, 0.4503], ["O", 0.7939, 0.1025, 0.4182], ["O", 0.5055, 0.8079, 0.8497], ["O", 0.3384, 0.7345, 0.5049], ["O", 0.7604, 0.5516, 0.5907], ["Si", 0.6316, 0.1145, 0.7358], ["O", 0.5822, 0.1209, 0.3364], ["O", 0.1118, 0.3291, 0.7824], ["O", 0.7597, 0.9729, 0.3195], ["Y", 0.9475, 0.0485, 0.3751], ["Y", 0.025, 0.8981, 0.4831], ["O", 0.4083, 0.0072, 0.5847], ["O", 0.6634, 0.5148, 0.7141], ["Y", 0.4623, 0.3841, 0.276], ["Y", 0.7263, 0.3835, 0.3227], ["H", 0.6413, 0.3367, 0.2111], ["H", 0.4843, 0.812, 0.2396], ["H", 0.9962, 0.7681, 0.2131], ["H", 0.2523, 0.2431, 0.2061], ["H", 0.8715, 0.3506, 0.8801], ["H", 0.3026, 0.2907, 0.8856], ["H", 0.4869, 0.7354, 0.8733], ["H", 0.1975, 0.6178, 0.8657]]}, "structure_after_r2scan": {"lattice_angstrom": [[11.424, 0.0, 0.0], [-5.712, 9.894, 0.0], [0.0, 0.0, 25.564]], "sites_fractional": [["W", 0.2141, 0.6191, 0.0608], ["Se", 0.8809, 0.2853, 0.9947], ["Se", 0.8814, 0.285, 0.1256], ["W", 0.3802, 0.9523, 0.0601], ["Se", 0.0484, 0.6196, 0.995], ["Se", 0.0477, 0.6195, 0.1261], ["W", 0.2155, 0.1206, 0.0598], ["Se", 0.8817, 0.7862, 0.9945], ["Se", 0.8802, 0.7858, 0.1254], ["W", 0.3816, 0.4529, 0.0595], ["Se", 0.0471, 0.1183, 0.9948], ["Se", 0.0467, 0.1183, 0.1248], ["W", 0.5481, 0.7868, 0.0597], ["Se", 0.2147, 0.454, 0.9949], ["Se", 0.215, 0.4519, 0.1256], ["W", 0.5486, 0.2862, 0.0601], ["Se", 0.2141, 0.9529, 0.9947], ["Se", 0.2146, 0.9539, 0.1255], ["W", 0.7149, 0.6199, 0.0597], ["Se", 0.3825, 0.2861, 0.9943], ["Se", 0.383, 0.2878, 0.1249], ["W", 0.8793, 0.9515, 0.0599], ["Se", 0.5482, 0.62, 0.9942], ["Se", 0.5483, 0.62, 0.125], ["W", 0.7148, 0.1179, 0.06], ["Se", 0.38, 0.7855, 0.9949], ["Se", 0.3815, 0.7865, 0.1259], ["W", 0.8824, 0.4525, 0.0602], ["Se", 0.5477, 0.1187, 0.9949], ["Se", 0.5478, 0.1179, 0.1253], ["W", 0.0477, 0.7861, 0.0604], ["Se", 0.7153, 0.4524, 0.9948], ["Se", 0.7162, 0.454, 0.125], ["W", 0.0482, 0.2861, 0.0599], ["Se", 0.7143, 0.9523, 0.9937], ["Se", 0.7138, 0.9518, 0.1252], ["O", 0.1887, 0.1511, 0.3571], ["Si", 0.0628, 0.7247, 0.7165], ["O", 0.5094, 0.0088, 0.7739], ["O", 0.9747, 0.7441, 0.5391], ["O", 0.0158, 0.5293, 0.4577], ["O", 0.9448, 0.4128, 0.7034], ["O", 0.8268, 0.8827, 0.5298], ["O", 0.9547, 0.3931, 0.8632], ["O", 0.5175, 0.5905, 0.2616], ["O", 0.0683, 0.3542, 0.6009], ["Y", 0.8469, 0.3469, 0.428], ["Y", 0.1146, 0.2913, 0.4821], ["Si", 0.1603, 0.3019, 0.7316], ["O", 0.7307, 0.3765, 0.4892], ["Y", 0.1622, 0.8397, 0.5862], ["O", 0.4365, 0.173, 0.4545], ["O", 0.5984, 0.7309, 0.358], ["O", 0.3113, 0.3738, 0.4267], ["O", 0.9909, 0.0834, 0.457], ["Si", 0.2546, 0.6255, 0.5487], ["O", 0.4433, 0.8491, 0.2783], ["O", 0.0882, 0.6848, 0.3419], ["O", 0.5838, 0.319, 0.6233], ["Y", 0.9142, 0.7053, 0.3684], ["Y", 0.3354, 0.1688, 0.5562], ["O", 0.279, 0.4025, 0.3214], ["O", 0.2222, 0.4198, 0.6875], ["Y", 0.5933, 0.9686, 0.3758], ["Si", 0.6644, 0.7493, 0.4174], ["O", 0.8425, 0.3632, 0.5959], ["Y", 0.1201, 0.5318, 0.6553], ["O", 0.2529, 0.4984, 0.5175], ["O", 0.8616, 0.0807, 0.8732], ["Y", 0.471, 0.3418, 0.7002], ["O", 0.3883, 0.9241, 0.407], ["Y", 0.3871, 0.6288, 0.3129], ["O", 0.7569, 0.8533, 0.6562], ["O", 0.9341, 0.6214, 0.752], ["O", 0.3226, 0.6237, 0.6036], ["O", 0.0337, 0.161, 0.7061], ["O", 0.9427, 0.8933, 0.3237], ["O", 0.7654, 0.1637, 0.763], ["Y", 0.8995, 0.5289, 0.5339], ["O", 0.9686, 0.171, 0.2796], ["Y", 0.7282, 0.7591, 0.2833], ["O", 0.2938, 0.9976, 0.2862], ["O", 0.8321, 0.9378, 0.2298], ["Y", 0.5193, 0.0802, 0.2572], ["O", 0.5913, 0.6023, 0.4454], ["Y", 0.1955, 0.763, 0.2739], ["O", 0.2161, 0.285, 0.9033], ["O", 0.6069, 0.2636, 0.7269], ["Si", 0.9164, 0.2764, 0.5796], ["O", 0.0771, 0.8311, 0.4215], ["O", 0.272, 0.2546, 0.7438], ["O", 0.3067, 0.2205, 0.6382], ["O", 0.0127, 0.6748, 0.655], ["Y", 0.777, 0.0276, 0.5007], ["Y", 0.4014, 0.607, 0.4558], ["O", 0.2164, 0.9714, 0.5151], ["O", 0.5019, 0.3932, 0.538], ["O", 0.8257, 0.8241, 0.4158], ["Si", 0.2267, 0.3059, 0.3734], ["O", 0.6016, 0.8343, 0.4469], ["O", 0.0765, 0.2938, 0.3843], ["Y", 0.3695, 0.1019, 0.3735], ["Y", 0.7968, 0.4704, 0.6818], ["O", 0.4529, 0.6892, 0.7398], ["Y", 0.051, 0.3844, 0.3077], ["O", 0.1926, 0.6421, 0.8287], ["Y", 0.1026, 0.0115, 0.2711], ["O", 0.7141, 0.099, 0.2368], ["Y", 0.3678, 0.7842, 0.7775], ["O", 0.7519, 0.9072, 0.7591], ["O", 0.484, 0.3206, 0.3427], ["O", 0.9198, 0.2651, 0.5145], ["O", 0.1997, 0.5744, 0.2695], ["O", 0.5744, 0.3011, 0.2409], ["O", 0.0652, 0.9438, 0.6168], ["O", 0.8733, 0.363, 0.3385], ["O", 0.198, 0.2363, 0.5419], ["O", 0.5009, 0.4948, 0.6297], ["Si", 0.8155, 0.0529, 0.2616], ["Y", 0.416, 0.9814, 0.4928], ["Y", 0.1489, 0.0599, 0.6866], ["O", 0.049, 0.8081, 0.2352], ["Y", 0.1797, 0.7145, 0.4209], ["Y", 0.6156, 0.1397, 0.6015], ["Y", 0.2837, 0.3983, 0.604], ["O", 0.7862, 0.6072, 0.2949], ["O", 0.3074, 0.6301, 0.3897], ["O", 0.1153, 0.6172, 0.568], ["Y", 0.8494, 0.794, 0.5973], ["O", 0.6116, 0.0568, 0.5237], ["Y", 0.6988, 0.9934, 0.8207], ["O", 0.1749, 0.6735, 0.7258], ["Y", 0.8123, 0.0495, 0.6912], ["Si", 0.5864, 0.4482, 0.5928], ["O", 0.7562, 0.4843, 0.3962], ["Y", 0.6375, 0.7135, 0.7181], ["Y", 0.0138, 0.4868, 0.7828], ["O", 0.1359, 0.8844, 0.7239], ["O", 0.8189, 0.123, 0.6001], ["O", 0.6245, 0.0679, 0.6792], ["O", 0.2354, 0.2158, 0.2328], ["Y", 0.0408, 0.2539, 0.8621], ["Y", 0.5727, 0.3948, 0.4518], ["O", 0.7756, 0.1092, 0.416], ["O", 0.5005, 0.8274, 0.8512], ["O", 0.3233, 0.7443, 0.5035], ["O", 0.7459, 0.5611, 0.5903], ["Si", 0.62, 0.1302, 0.7372], ["O", 0.5677, 0.1312, 0.3355], ["O", 0.1055, 0.3439, 0.783], ["O", 0.7445, 0.9741, 0.3174], ["Y", 0.9314, 0.0558, 0.3752], ["Y", 0.0114, 0.9098, 0.4844], ["O", 0.3935, 0.0157, 0.5852], ["O", 0.6561, 0.5296, 0.7145], ["Y", 0.4265, 0.3745, 0.2699], ["Y", 0.7052, 0.395, 0.3206], ["H", 0.6173, 0.3392, 0.2076], ["H", 0.4921, 0.836, 0.25], ["H", 0.9571, 0.7343, 0.2394], ["H", 0.171, 0.2415, 0.2207], ["H", 0.8684, 0.3568, 0.88], ["H", 0.3091, 0.33, 0.8927], ["H", 0.4852, 0.7545, 0.8741], ["H", 0.1912, 0.6346, 0.8661]]}, "definitions": "The barrier for holes is the channel's valence edge less the insulator's, and that for electrons is the insulator's conduction edge less the channel's. By our own rule, the glass's valence edge passes over one filled level for every 20 anions, which in oxides usually puts it 0.2 to 0.7 eV under the highest, and with nitrogen can put it further. Its conduction edge passes over up to as many empty levels that are spread over fewer than ten atoms.", "run_times": ["r²SCAN and HSE06 on the channel in our DFT code, 2 runs (3 to 12 atoms): 24 to 45 s each on 16 vCPUs (AMD EPYC, Intel Xeon).", "melt, quench and vibrations of the glass with PET-MAD, 6 runs (104 atoms): 2,905 to 3,006 s each on 4 vCPUs (AMD EPYC).", "r²SCAN relaxation of the glass in our DFT code, 6 runs (104 atoms): 149 to 583 s each on 16 vCPUs (AMD EPYC, Intel Xeon).", "levels of the glass in our DFT code, once with HSE06 and twice with dielectric-dependent PBE0, 6 runs (104 atoms): 224 to 432 s each on 16 vCPUs (AMD EPYC, Intel Xeon).", "melt and quench of the film with PET-MAD, 16 runs (129 atoms): 1,687 to 2,812 s each on 4 vCPUs (AMD EPYC).", "relaxation of the sheet on the film with PET-MAD and D3, 16 runs (165 atoms): 199 to 352 s each on 4 vCPUs (Intel Xeon).", "r²SCAN+rVV10 relaxation of the stack in our DFT code, 16 runs (165 atoms): 76 to 188 s each on 16 vCPUs (AMD EPYC)."]}